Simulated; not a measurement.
{"formula": "SrCeAgSe3", "space_group": "Cmcm", "property": "effective masses", "method": {"name": "r²SCAN+rVV10 without spin–orbit coupling or phonons, as the bare bands' conductivity masses, averaged over each edge's carriers at 300 K", "program": "The DFT code and BoltzTraP2 26.3.1"}, "notes": ["A carrier's mass is the harmonic mean over directions.", "The distance to the next band is the least at one k-point, among the states within 0.1 eV of the edge.", "The masses are averaged over magnetic domains.", "The moments are held in their order, which a real crystal may have lost at 300 K. Another order, even of nearly the same energy, can halve or double a heavy mass.", "Values are capped at 50 mₑ. A heavier mass is only rough, and the interpolation's noise can make it far too light.", "The remaining notes are on the crystal's structure and ground state.", "r²SCAN leaves the 4f electron of trivalent Ce at the Fermi level, which can make an insulator a metal. A partly filled 4f shell has several states in r²SCAN, and a calculation can end in one that is up to 0.1 eV per atom above the lowest.", "r²SCAN+rVV10 can choose the wrong magnetic order, or give one to a crystal that really has none."], "caution": "Some of these results are doubtful; see the notes after them.", "values": {"electron_mass_mₑ": 9.5, "electron_masses_by_direction_mₑ": {"along b": 5.9, "along a": 12, "along c": 17}, "electron_density_of_states_mass_mₑ": 5.7, "effective_density_of_conduction_states_at_300_K_per_cm3": 3.4e+20, "distance_to_the_next_conduction_band_of_its_spin_eV": 0.0, "hole_mass_mₑ": "over 50", "hole_masses_by_direction_mₑ": {"along a": "over 50", "along b": "over 50", "along c": "over 50"}, "hole_density_of_states_mass_mₑ": 33, "effective_density_of_valence_states_at_300_K_per_cm3": 4.7e+21, "distance_to_the_next_valence_band_of_its_spin_eV": 0.0}, "structure": {"cell": {"a": 4.258, "b": 13.767, "c": 10.965}, "sites": [["Ag", "4c", 0, 0.4752, 0.25], ["Sr", "4c", 0, 0.7541, 0.25], ["Ce", "4a", 0, 0, 0], ["Se", "4c", 0, 0.0906, 0.25], ["Se", "8f", 0, 0.3558, 0.0643]], "relaxed_in": "r²SCAN+rVV10", "starting_structure": "a calculated one from the Open Quantum Materials Database"}, "ground_state": {"method": "r²SCAN+rVV10", "program": "dft", "energy_above_hull_meV_per_atom": 5, "magnetic_order": "antiferromagnetic", "kind_of_order_is_decided_in_this_method": false}, "notes_on_the_results": {"notes": ["Holes: 620 mₑ along a, 940 along b and 1000 along c, with a harmonic mean of 820. Their density-of-states mass, with all bands and valleys, is 32.7 mₑ. At the edge's own wavevector, the next band of its spin lies 0.01 eV lower. Among the states within 0.1 eV of the edge, that vertical distance falls to zero.", "The gap of these bands, 0.97 eV, is well under HSE06's, 2.32, so their edges may be other states than the real ones, or have other shapes.", "The conduction band may be cerium's 4f, which r²SCAN misplaces.", "The magnetic cell is twice as large as the crystal's primitive cell. That folds the bands, so the next band can be the same one, brought from another wavevector.", "The remaining notes are on the crystal's structure and ground state.", "The magnetic order is undecided, since the states that were compared may fill their orbitals differently.", "Beside the open 4f shell of trivalent Ce, the gap in r²SCAN+rVV10 usually opens at the 4f levels, and one of this size was typically a third of HSE06's in our tests."], "on_the_method": {"known_error": "We have no test on magnets or on bands as narrow as its electrons' and holes', whose masses depend strongly on the functional, and whose real carriers often hop as small polarons."}}, "run_times": {"this_property": ["r²SCAN+rVV10 single point with band energies, 6 runs (24 atoms, 60 k-points, spin-polarised): from 62 s (bands at 64 k-points) to 6.0 min (bands at 320 k-points) on 16 vCPUs, summing to 18 min.", "BoltzTraP2, band interpolation and Boltzmann transport (24 atoms, 20 bands, 229 irreducible k-points): 4 s on 4 vCPUs (AMD EPYC).", "Together these used 4.9 vCPU-hours."]}}